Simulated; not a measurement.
{"formula": "Ag2CuCoO4", "space_group": "P2/m", "property": "band gap and magnetic moments under pressure", "method": {"name": "r²SCAN+U (U = 2.3 eV on Co), from cells of slightly less and more volume with the shape and atoms relaxed, at 0 K", "program": "dft", "known_error": "In our tests of r²SCAN on nine mostly stiff crystals without moments, the gap's dE/d ln V was on average 1.0 eV from the measured one and its dE/dP 7 meV per GPa, though a soft crystal's error per GPa can be many times that, and those tests say nothing of a magnet's slopes."}, "notes": ["The remaining notes are on the crystal's structure and ground state.", "r²SCAN binds monovalent Cu in oxides too weakly against divalent Cu and the metal, by about 0.1 eV for each Cu atom in our test against measurement. So it makes Cu₂O unstable against CuO and Cu, though the real one is stable.", "r²SCAN+U can choose the wrong magnetic order, or give one to a crystal that really has none."], "caution": "Some of these results are doubtful; see the notes after them.", "structure": {"cell": {"a": 5.057, "b": 2.907, "c": 6.364, "beta": 105.42}, "sites": [["Ag", "1a", 0, 0, 0], ["Ag", "1e", 0.5, 0.5, 0], ["Cu", "1f", 0, 0.5, 0.5], ["Co", "1g", 0.5, 0, 0.5], ["O", "2m", 0.124, 0, 0.3389], ["O", "2n", 0.3968, 0.5, 0.6593]], "relaxed_in": "r²SCAN+U (U = 2.3 eV on Co)", "starting_structure": "a calculated one, made by putting other elements into a structure from the Materials Project or the Crystallography Open Database and relaxing it with the learned potential PET-OMat"}, "values": {"gap_slope_with_pressure_meV_per_GPa": -3.5, "gap_slope_with_log_volume_eV": 0.58, "least_direct_gap_slope_with_log_volume_eV": -0.06, "log_moment_slope_with_log_volume": 0.2, "hydrostatic_bulk_modulus_GPa": 165}, "ground_state": {"method": "r²SCAN+U", "program": "dft", "energy_above_hull_meV_per_atom": 1, "band_gap_eV": 0.33, "magnetic_order": "antiferromagnetic"}, "notes_on_the_results": {"notes": ["With 1% less and more volume (steps of 0.01 in ln V), and the shape and atoms relaxed, in the same magnetic order, the pressure changes by +1.69 and −1.61 GPa, which is a bulk modulus of 165 GPa. Each 1% of volume changes a by 0.42%, b by 0.40% and c by 0.21%, and the angles too.", "The r²SCAN+U gap changes by −6 meV when squeezed and by +6 meV when stretched, so dE/d ln V is 0.58 eV and dE/dP is −3.5 meV per GPa.", "The least direct gap changes by 0 meV when squeezed and by −1 meV when stretched, so its dE/d ln V is −0.06 eV and its dE/dP is 0.4 meV per GPa.", "The integral of the spin density's size, which is 0.25 μB per atom, changes by −0.20% when squeezed and by +0.20% when stretched, so d ln m/d ln V is 0.20.", "A slope of under 1 eV in the volume is within the method's error, so even its sign is unsure.", "The remaining notes are on the crystal's structure and ground state.", "The crystal has moments on Cu, which has no U, and in our tests on such compounds the gap in r²SCAN+U was typically a third of HSE06's."]}, "run_times": {"this_property": ["r²SCAN+U relaxation in a fixed cell, 7 runs (16 atoms, 210 k-points, spin-polarised): from 20 s (2 steps) to 42 s (4 steps) on 16 vCPUs (AMD EPYC), summing to 3.6 min.", "r²SCAN+U single point with band energies, 3 runs (16 atoms, 210 k-points, spin-polarised): from 20 s to 25 s (both of those: bands at 73 k-points) on 16 vCPUs (AMD EPYC), summing to 66 s.", "Together these used 75 vCPU-minutes."]}}